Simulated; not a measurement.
{"formula": "C20H20CoN2O8", "space_group": "P-1", "property": "electric field gradients and quadrupole couplings", "method": {"name": "r²SCAN+rVV10", "program": "dft", "known_error": "In our tests on 74 crystals, none a known magnet or with a U, 83 quadrupole couplings lay typically 10% from the measured ones, but small ones can be far off, and in four salts with nearly degenerate d orbitals Fe's Mössbauer splittings were mostly 1.6 to 3 times too large."}, "notes": ["The gradients are for atoms at rest. Vzz is the tensor's principal value of largest size. A coupling is the size of eQVzz/h, for the isotope's tabulated quadrupole moment Q (Stone, IAEA, INDC(NDS)-0833, 2021). A site's number counts its element's sites in the structure's order.", "The gradients are those of the magnetic state, whose order, uneven filling of the orbitals or slight distortion can give a site a gradient or an asymmetry that the structure's symmetry forbids. Where it makes a site's atoms differ, the largest is given. An NQR line leaves out the hyperfine field of that order, which would split it.", "Our tests had no ²H, and no ¹⁴N in a molecule. Where water or a CH₃, NH₃ or NH₄ group turns, a measured coupling is an average, and can be far smaller.", "The remaining notes are on the crystal's structure and ground state.", "Without a U, the gap in r²SCAN+rVV10 of a compound with moments on an open d shell can be several times too narrow.", "r²SCAN+rVV10 can choose the wrong magnetic order, or give one to a crystal that really has none."], "caution": "Some of these results are doubtful; see the notes after them.", "values": {"sites": {"N": {"Vzz_1e21_V_per_m2": -7.36, "asymmetry": 0.26, "isotope": "14N", "quadrupole_coupling_size_MHz": 3.64, "highest_NQR_line_MHz": 2.96}, "H1": {"Vzz_1e21_V_per_m2": 2.88, "asymmetry": 0.08, "isotope": "2H", "quadrupole_coupling_size_MHz": 0.199, "highest_NQR_line_MHz": 0.153}, "H2": {"Vzz_1e21_V_per_m2": 2.88, "asymmetry": 0.06, "isotope": "2H", "quadrupole_coupling_size_MHz": 0.199, "highest_NQR_line_MHz": 0.152}, "H3": {"Vzz_1e21_V_per_m2": 2.7, "asymmetry": 0.07, "isotope": "2H", "quadrupole_coupling_size_MHz": 0.186, "highest_NQR_line_MHz": 0.143}, "H4": {"Vzz_1e21_V_per_m2": 2.39, "asymmetry": 0.15, "isotope": "2H", "quadrupole_coupling_size_MHz": 0.165, "highest_NQR_line_MHz": 0.13}, "H5": {"Vzz_1e21_V_per_m2": 2.72, "asymmetry": 0.08, "isotope": "2H", "quadrupole_coupling_size_MHz": 0.188, "highest_NQR_line_MHz": 0.144}, "H6": {"Vzz_1e21_V_per_m2": 2.9, "asymmetry": 0.08, "isotope": "2H", "quadrupole_coupling_size_MHz": 0.201, "highest_NQR_line_MHz": 0.155}, "H7": {"Vzz_1e21_V_per_m2": 2.78, "asymmetry": 0.07, "isotope": "2H", "quadrupole_coupling_size_MHz": 0.192, "highest_NQR_line_MHz": 0.147}, "H8": {"Vzz_1e21_V_per_m2": 2.89, "asymmetry": 0.07, "isotope": "2H", "quadrupole_coupling_size_MHz": 0.2, "highest_NQR_line_MHz": 0.153}, "H9": {"Vzz_1e21_V_per_m2": 2.7, "asymmetry": 0.06, "isotope": "2H", "quadrupole_coupling_size_MHz": 0.186, "highest_NQR_line_MHz": 0.143}, "H10": {"Vzz_1e21_V_per_m2": 3.72, "asymmetry": 0.1, "isotope": "2H", "quadrupole_coupling_size_MHz": 0.257, "highest_NQR_line_MHz": 0.199}, "Co": {"Vzz_1e21_V_per_m2": -13.1, "asymmetry": 0.71, "Vzz_axis": "at 61° to its shortest bond (to O)", "isotope": "59Co", "quadrupole_coupling_size_MHz": 133, "highest_NQR_line_MHz": 27.0}, "C1": {"Vzz_1e21_V_per_m2": 3.21, "asymmetry": 0.37}, "C2": {"Vzz_1e21_V_per_m2": 3.69, "asymmetry": 0.4}, "C3": {"Vzz_1e21_V_per_m2": 3.47, "asymmetry": 0.79}, "C4": {"Vzz_1e21_V_per_m2": 2.87, "asymmetry": 0.11}, "C5": {"Vzz_1e21_V_per_m2": 3.17, "asymmetry": 0.76}, "C6": {"Vzz_1e21_V_per_m2": 2.71, "asymmetry": 0.11}, "C7": {"Vzz_1e21_V_per_m2": 2.03, "asymmetry": 0.15}, "C8": {"Vzz_1e21_V_per_m2": 2.22, "asymmetry": 0.1}, "C9": {"Vzz_1e21_V_per_m2": 4.12, "asymmetry": 0.25}, "C10": {"Vzz_1e21_V_per_m2": -3.29, "asymmetry": 0.36}, "O1": {"Vzz_1e21_V_per_m2": -12.1, "asymmetry": 0.49, "isotope": "17O", "quadrupole_coupling_size_MHz": 7.52, "highest_NQR_line_MHz": 2.16}, "O2": {"Vzz_1e21_V_per_m2": 10.4, "asymmetry": 0.95, "isotope": "17O", "quadrupole_coupling_size_MHz": 6.41, "highest_NQR_line_MHz": 1.71}, "O3": {"Vzz_1e21_V_per_m2": -11.8, "asymmetry": 0.88, "isotope": "17O", "quadrupole_coupling_size_MHz": 7.31, "highest_NQR_line_MHz": 1.97}, "O4": {"Vzz_1e21_V_per_m2": 17.7, "asymmetry": 0.72, "isotope": "17O", "quadrupole_coupling_size_MHz": 11.0, "highest_NQR_line_MHz": 3.04}}}, "structure": {"cell": {"a": 5.604, "b": 7.963, "c": 10.545, "alpha": 105.79, "beta": 96.35, "gamma": 98.38}, "sites": [["N", "2i", 0.0036, 0.1942, 0.1842], ["H", "2i", 0.1299, 0.7733, 0.3893], ["H", "2i", 0.1309, 0.9891, 0.6071], ["H", "2i", 0.2375, 0.5589, 0.2482], ["H", "2i", 0.2563, 0.2398, 0.945], ["H", "2i", 0.3188, 0.7344, 0.8786], ["H", "2i", 0.3305, 0.5173, 0.6673], ["H", "2i", 0.3267, 0.1441, 0.2674], ["H", "2i", 0.3406, 0.3512, 0.4884], ["H", "2i", 0.3846, 0.5436, 0.1064], ["H", "2i", 0.4511, 0.111, 0.9289], ["Co", "1a", 0, 0, 0], ["C", "2i", 0.0019, 0.4372, 0.4343], ["C", "2i", 0.1274, 0.7184, 0.1249], ["C", "2i", 0.1752, 0.7115, 0.795], ["C", "2i", 0.1818, 0.5903, 0.6739], ["C", "2i", 0.184, 0.2218, 0.2866], ["C", "2i", 0.1898, 0.3397, 0.4111], ["C", "2i", 0.2935, 0.8706, 0.4371], ["C", "2i", 0.2925, 0.9925, 0.5595], ["C", "2i", 0.3204, 0.6351, 0.1873], ["C", "2i", 0.5035, 0.8773, 0.3773], ["O", "2i", 0.0886, 0.36, 0.8964], ["O", "2i", 0.2055, 0.8607, 0.0975], ["O", "2i", 0.3257, 0.1493, 0.9815], ["O", "2i", 0.4698, 0.2399, 0.7394]], "relaxed_in": "r²SCAN+rVV10", "starting_structure": "a measured one from the Crystallography Open Database"}, "ground_state": {"method": "r²SCAN+rVV10", "program": "dft", "energy_above_hull_meV_per_atom": 193, "magnetic_order": "antiferromagnetic"}, "notes_on_the_results": {"notes": ["By Löwdin's projections, Co's d orbitals hold 7.24 electrons, and dxy + dx²−y² − (dxz + dyz)/2 − dz² is −0.44, with z along the axis of Vzz. These counts move charge from anions to cations, so they compare only between sites with like neighbours, and to about 0.03 electron. A positive imbalance makes Vzz more positive, but uneven p orbitals, which aren't counted, often outweigh it.", "Where the asymmetry is near 1, Vzz's sign and axis say little.", "The remaining notes are on the crystal's structure and ground state.", "Its volume ends 6% smaller than in the measured structure from which it began. The calculation leaves out thermal and zero-point expansion."]}, "run_times": {"this_property": ["r²SCAN+rVV10 single point with electric field gradients (102 atoms, 48 k-points, spin-polarised): 5.8 min on 16 vCPUs (AMD EPYC).", "r²SCAN+rVV10 single point (102 atoms, 48 k-points, spin-polarised): 6.3 min on 16 vCPUs (AMD EPYC).", "Together these used 3.2 vCPU-hours."]}}